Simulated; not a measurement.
{"film": "amorphous Ga–Zn oxide (Ga:Zn = 1:1)", "defect": "an oxygen vacancy", "method": "Plane-wave PAW DFT in VASP 6.6.1, with the potentials In_d, Ga_d_GW, Zn, O and H, at 450 eV, in a periodic amorphous cell of about 72 metal atoms, made self-consistent at the one k-point (¼, ¼, ¼). Each run begins with a rough one in PBEsol, which in a charged cell gives a BRMIX warning, as it starts from neutral atoms. Every run is a single point at a structure that r²SCAN relaxed in our DFT code, in a cell that a learned potential had quenched. A defect's structure is a minimum from a search about one site. It needn't be the lowest there, nor its charge the stable one. The cell has one defect for about 100 O, and a uniform background cancels any charge. Its O are matched to the perfect film's by the least movement, which also names any vacant site, and a distance from the defect is from the nearest of that site and its H. r²SCAN and LAK are meta-GGAs, and HSE06 is a screened hybrid. A quadrupole coupling, as NMR sees it, is C_Q = eQV_zz/h, where V_zz is the largest principal value in size of the electric field gradient at the nucleus, with the atoms at rest and no spin. η is that tensor's asymmetry, from 0 to 1, and near 1 the sign of C_Q means little. Q is 2.85783 for ²H, −25.58 for ¹⁷O, 772 for ¹¹⁵In, 107 for ⁷¹Ga and 122 for ⁶⁷Zn, in mb (Pyykkö, Mol. Phys. 116, 1328, 2018), the last good to 8%. The cores are frozen, so their polarisation is left out. The atoms described are any H, any hydroxyl's O, the nearest metal to any H on metal and, where electrons are trapped, the nearby metal or pair of metals whose spheres gain most s electrons in r²SCAN. Beside an H, those must also match the metals that hold the electrons in our DFT code. If that leaves no O or no metal, the most changed one is added, which is that within 4 Å whose 1s level the defect moves most, up or down. In, Ga and Zn count as bonded to O within 2.65, 2.35 and 2.5 Å, and to H within 2.45, 2.2 and 2.25, and H to O within 1.3.", "film's_making": "The film is modelled by 8 cubic, periodic and stoichiometric cells of 162 atoms, with no surface and no hydrogen of their own. A learned potential cooled each from a melt, at 10 K/ps from 1,900 to 700 K, at no pressure. r²SCAN relaxed the cells to zero pressure, though a cube keeps a shear stress of about 1 GPa, and aged them: it put a vacancy (neutral, and +2) or a proton at each O, or a hydride beside each metal atom, relaxed, undid that and relaxed again, and kept any form that was over 0.04 eV lower with no O–O or metal–metal bond. A wider search can still find lower ones. A sputtered or ALD film isn't made so, and its structure may differ.", "known_errors": "Against PySCF's r²SCAN with all electrons in 11 small molecules, the gradients at In, Ga and Zn were on average 10 to 12% too small with the usual potentials, and 2 to 4% with semicore ones, which free the next s and p shells. With either they were about 4% too small at O, and 3% too large at H. In four cells of amorphous InGaZnO₄, semicore potentials raised In's by 10%, Ga's by 9% and Zn's by 4%. No value here is corrected for that. In five defects' cells with the usual potentials, a cutoff of 600 eV or four k-points moved an element's in r²SCAN by under 1% on average. No larger cell was tried, and no second code has repeated a film.", "lab_check": "Against seven measured couplings of Zn, Ga and O in crystalline oxides and hydroxides, r²SCAN's median miss was 20%, which misses our bar of 15%, LAK's 20% and HSE06's 18%. r²SCAN's were 20 to 26% too small at three Ga, 43% at the one Zn, and up to 17% too large at three O. With semicore potentials, which we tried afterwards, its median miss was 18%. We found none at In or H, or in a film.", "series": "Quadrupole couplings: oxygen vacancies in amorphous Ga–Zn oxide (Ga:Zn = 1:1)", "cell": {"name": "cell 5, site 79", "atoms_with_no_defect": "Ga36 Zn36 O90", "side_Å": 12.7, "film's_density_g/cm³": 5.17}, "charge": "+2", "metals_about_the_vacant_site_in_the_perfect_film": "Ga2Zn", "atoms_within_4_Å_of_the_defect_or_described_below,_by_their_numbers_in_this_cell,_xyz_in_Å": "the vacant site: 0.00 0.00 0.00; O 85: -0.90 0.46 -1.27; Ga 22: -1.25 -1.26 -0.92; O 78: -0.43 0.70 1.87; Ga 16: 0.28 -0.97 1.83; Zn 67: -1.40 1.55 0.31; Ga 32: 0.66 1.44 -1.52; O 146: -0.14 -2.21 0.52; O 83: 2.07 0.70 -0.66; O 144: -0.04 2.78 -0.37; O 142: -0.14 -2.08 -2.16; O 72: 2.04 -1.25 2.07; Ga 20: 0.95 -2.92 -0.89; Zn 64: 2.69 1.50 0.96; O 104: -2.75 -1.71 -0.10; O 132: -3.22 1.27 0.40; Zn 57: 3.26 -0.69 -1.36; Ga 34: 0.39 1.61 3.28; O 148: 2.66 -2.44 -0.72; O 140: 0.42 1.95 -3.28; O 82: -0.47 -1.85 3.34; Zn 48: -3.74 -0.49 0.99; O 145: 1.90 2.31 2.54", "about_this_form": ["A wider search in r²SCAN has since found a lower form at this site and charge.", "The film doesn't go back once this defect is undone, so its changes include a lasting rearrangement."], "nuclei": [{"nucleus": "¹⁷O of atom 83", "is": "the most changed O within 4 Å", "neighbours_(and_how_many_O_each_metal_has)": "Ga at 1.81 Å (4 O), Zn at 1.91 Å (4 O), Zn at 1.96 Å (4 O)", "from_the_defect_Å": 2.28, "in_the_perfect_film": "Ga at 1.88 Å (4 O), Ga at 1.88 Å (4 O), Ga at 1.97 Å (5 O)", "moved_from_there_Å": 1.79, "in_the_perfect_film_in_r²SCAN": {"C_Q_MHz": 5.87, "η": 0.22}, "C_Q_MHz": {"r²SCAN": 4.8, "LAK": 4.41, "HSE06": 5.02}, "η": {"r²SCAN": 0.91, "LAK": 0.97, "HSE06": 0.9}}, {"nucleus": "⁶⁷Zn of atom 57", "is": "the most changed metal within 4 Å", "neighbours": "O at 1.94, 1.96, 1.96 and 1.96 Å; nearest metal Ga at 3.11 Å", "from_the_defect_Å": 3.59, "in_the_perfect_film": "O at 1.92, 1.93, 1.97 and 2.13 Å; nearest metal Ga at 2.98 Å", "moved_from_there_Å": 1.63, "in_the_perfect_film_in_r²SCAN": {"C_Q_MHz": 13.4, "η": 0.99}, "C_Q_MHz": {"r²SCAN": -9.3, "LAK": -9.5, "HSE06": -9.7}, "η": {"r²SCAN": 0.54, "LAK": 0.54, "HSE06": 0.5}}], "other_atoms_within_4_Å": {"columns": "the atom (and its neighbours), its distance from the defect in Å, C_Q in MHz in the perfect film in r²SCAN, the same here in r²SCAN, LAK and HSE06, and η here in r²SCAN", "rows": ["O 85 (Ga2Zn, was Ga3) 1.63 5.17 -4.08 -3.81 -4.27 0.18", "Ga 22 (4 O) 1.99 16.9 40.0 40.3 41.6 0.67", "O 78 (Ga2Zn) 2.04 4.33 5.84 5.45 6.04 0.39", "Ga 16 (4 O, was 5 O) 2.09 -15.0 -16.7 -16.7 -17.6 0.84", "Zn 67 (4 O) 2.11 26.1 -27.3 -27.5 -28.8 0.52", "Ga 32 (4 O) 2.20 10.9 -21.0 -21.0 -22.1 0.63", "O 146 (Ga3Zn, was Ga2Zn2) 2.28 -2.43 -3.30 -3.14 -3.42 0.99", "O 144 (Ga2Zn) 2.81 4.75 5.19 4.85 5.37 0.81", "O 142 (Ga2Zn2, was Ga2Zn) 3.00 4.33 3.44 3.30 3.58 0.38", "O 72 (Ga2Zn) 3.16 5.06 5.15 4.83 5.28 0.79", "Ga 20 (4 O) 3.19 -8.0 20.3 20.4 21.3 0.73", "Zn 64 (4 O) 3.23 32.4 -22.4 -22.6 -23.4 0.37", "O 104 (GaZn2) 3.24 5.34 5.85 5.42 6.01 0.53", "O 132 (GaZn2) 3.48 4.91 5.98 5.60 6.12 0.05", "Ga 34 (4 O) 3.68 15.8 -14.0 -14.0 -14.6 0.14", "O 148 (Ga2Zn) 3.69 5.30 5.97 5.53 6.16 0.35", "O 140 (Ga2Zn, was GaZn2) 3.83 2.80 5.82 5.40 6.02 0.33", "O 82 (Ga3Zn, was Ga3) 3.84 5.32 3.77 3.60 3.92 0.36", "Zn 48 (4 O) 3.90 14.7 14.7 15.1 15.4 0.26", "O 145 (GaZn2) 3.93 4.70 5.54 5.17 5.72 0.37"]}, "run_times": ["r²SCAN ground state, with core levels and field gradients, in VASP, 2 runs (161 to 162 atoms): 548 to 818 s each on 16 vCPUs (AMD EPYC).", "LAK ground state, with core levels and field gradients, in VASP (161 atoms): 601 s on 16 vCPUs (AMD EPYC).", "HSE06 ground state, with core levels and field gradients, in VASP (161 atoms): 3,009 s on 16 vCPUs (AMD EPYC)."]}